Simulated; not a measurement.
{"material": "amorphous Si₅₈Mg₄₂ oxide", "family": "silicate glasses and oxynitrides", "design": {"base": "Si", "second": "Mg", "second_percent": 42, "third": null, "third_percent": 0, "fourth": null, "fourth_percent": 0, "nitrogen": 0}, "nominal_atomic_percent": {"Mg": 16.28, "O": 61.24, "Si": 22.48}, "method": "One cell of this glass, which learned potentials quenched from the melt and DFT then relaxed. One cell's values scatter about the glass's. Springs kept the hot anions from pairing. So fast a quench leaves more disorder than a real glass has, and the composition may really crystallise or unmix. VASP then calculated the cells in r²SCAN+rVV10 at one k-point, without spin. A cell counts as relaxed if no force is over 0.15 eV/Å. A learned potential proposes how the ions follow a strain or a field, and directions in which it slides are pinned. That can leave one cell's modulus a fifth too high. The moduli are Voigt's averages, an upper bound. Neighbours are counted within 1.32 times the cation's usual distance to its three nearest anions, and their means are over the cations. The mean bond length averages each kind of bond's median. The formation energy is from the elements' crystals and molecules, whose runs had their own cutoff and k-meshes, with no correction. The electrons' responses are plain r²SCAN's. The spectrum is of independent electrons on a finer mesh, with the empty bands raised by HSE06's shift. Tauc's line is fitted where α is 30,000 to 200,000 per cm, and no gap is given where it ends well below the cells' lowest transitions. The index is at 633 nm, from ε∞ in a finite field, with that spectrum's dispersion.", "check_against_measurements": {"summary": "Against measurements on dense films and bulk glasses of oxides and oxynitrides, this method's mean error, and its root-mean-square error in a change, were: density 1% low and 5% (45 cases); Young's modulus 18% low and 21% (29 cases); index 1% high and 3% (34 cases); dielectric constant κ 3% low and 37% (76 cases); Tauc gap 13% low and 23% (31 cases, and 1 with no value). Over amorphous materials of all sorts, they were 1% high and 2% for 50 bond lengths, and 1% high and 13% for 53 coordination numbers. No formation energy or thermal conductivity was compared.", "properties": {"density": {"bar": "met", "least_change_taken_as_resolved": "12%"}, "Young's modulus": {"bar": "missed, with an error in a change of 21% (23% among films), against a bar of 11% and 64% for predicting no change", "least_change_taken_as_resolved": "26%"}, "refractive index": {"bar": "missed, with an error in a change of 4.1% among films, against a bar of 3.5% and 19% for predicting no change", "least_change_taken_as_resolved": "7%"}, "dielectric constant κ": {"bar": "missed, with an error in a change of 37% (45% among films), against a bar of 15% and 90% for predicting no change", "least_change_taken_as_resolved": "57%"}, "Tauc gap": {"bar": "missed, with an error in a change of 23%, against a bar of 9% and 39% for predicting no change", "least_change_taken_as_resolved": "26%"}, "mean bond length": {"bar": "missed, with an error in a change of 2.7% among films, against a bar of 2% and 22% for predicting no change", "least_change_taken_as_resolved": "4%"}, "mean coordination number": {"bar": "missed, with an error in a change of 13% (15% among films), against a bar of 10% and 69% for predicting no change", "least_change_taken_as_resolved": "17%"}}}, "atoms_in_the_cell": {"Mg": 16, "O": 62, "Si": 23}, "density_g_per_cm3": 2.724, "youngs_modulus_gpa": 95.915, "mean_coordination": 4.359, "mean_bond_length_angstrom": 1.807, "formation_energy_ev_per_atom": -2.988, "bulk_modulus_gpa": 68.406, "shear_modulus_gpa": 37.872, "failures": [], "structure_from_the_learned_potential": {"cubic_cell_side_angstrom": 10.75, "positions_angstrom": {"Mg": [[2.659, 9.925, 6.488], [10.735, 0.825, 4.255], [8.908, 9.106, 4.697], [2.752, 1.697, 4.906], [2.487, 8.1, 1.452], [8.367, 6.885, 2.866], [6.703, 4.53, 1.164], [4.822, 4.82, 7.829], [5.203, 7.448, 10.553], [0.85, 7.059, 7.229], [9.395, 8.743, 8.778], [9.834, 4.615, 7.891], [9.862, 9.336, 1.748], [3.752, 10.091, 3.585], [1.977, 4.084, 7.815], [6.956, 2.96, 9.054]], "O": [[8.12, 9.027, 2.771], [1.78, 1.407, 9.39], [9.983, 7.353, 1.813], [0.35, 3.481, 8.86], [8.556, 1.361, 0.802], [7.043, 0.849, 9.622], [3.4, 5.004, 6.554], [3.553, 5.287, 10.587], [3.582, 2.833, 0.872], [5.5, 4.939, 2.716], [1.564, 9.452, 0.328], [4.184, 3.601, 4.52], [6.241, 3.615, 7.326], [6.973, 6.268, 0.279], [5.605, 9.301, 10.156], [1.63, 8.283, 5.87], [5.116, 0.732, 0.791], [7.706, 7.494, 8.887], [0.964, 2.545, 4.773], [5.302, 6.559, 8.642], [10.626, 9.021, 3.892], [6.956, 6.627, 6.581], [8.331, 2.208, 6.838], [3.039, 7.769, 9.881], [0.628, 8.44, 8.719], [10.208, 4.724, 4.084], [3.607, 3.493, 8.846], [9.091, 0.291, 5.189], [1.761, 10.61, 4.793], [9.64, 6.434, 10.181], [9.057, 9.738, 10.504], [8.503, 4.656, 6.234], [1.97, 4.947, 4.299], [10.501, 0.349, 2.341], [8.772, 7.083, 4.775], [5.721, 3.702, 10.408], [0.577, 4.608, 6.479], [4.355, 10.009, 5.5], [1.719, 5.867, 8.623], [4.247, 7.118, 1.641], [5.719, 2.523, 2.5], [9.725, 1.29, 9.269], [6.612, 0.466, 6.36], [4.171, 6.328, 4.324], [0.281, 2.248, 0.542], [8.149, 4.921, 2.445], [9.594, 2.672, 2.749], [8.136, 4.668, 9.147], [3.537, 1.211, 3.034], [6.814, 9.136, 4.91], [8.707, 10.169, 7.604], [5.366, 9.683, 2.713], [2.679, 9.979, 8.493], [10.488, 4.777, 1.406], [2.881, 1.269, 6.93], [6.376, 7.278, 3.152], [9.642, 6.675, 7.25], [1.365, 6.533, 0.501], [6.81, 3.408, 4.726], [2.449, 8.641, 3.281], [5.847, 8.866, 7.35], [4.533, 0.895, 9.069]], "Si": [[1.865, 9.011, 9.582], [5.552, 0.115, 10.109], [1.359, 9.004, 4.42], [5.593, 3.588, 3.694], [9.963, 1.622, 1.577], [6.387, 7.441, 7.861], [4.088, 3.732, 10.366], [4.966, 6.502, 2.92], [8.05, 6.142, 9.833], [5.847, 9.831, 6.044], [9.592, 4.276, 2.672], [0.697, 4.137, 4.946], [0.343, 2.119, 9.681], [2.398, 6.255, 9.991], [3.415, 5.045, 4.973], [10.525, 6.271, 0.796], [8.597, 0.481, 10.165], [4.416, 1.753, 1.8], [8.265, 0.544, 6.557], [8.507, 6.324, 6.136], [6.597, 8.934, 3.27], [7.404, 3.438, 6.244], [3.018, 0.896, 8.487]]}}, "structure_relaxed_by_dft": {"cubic_cell_side_angstrom": 10.731, "positions_angstrom": {"Mg": [[2.639, 9.915, 6.482], [10.718, 0.831, 4.257], [8.885, 9.097, 4.681], [2.75, 1.694, 4.9], [2.482, 8.08, 1.449], [8.348, 6.884, 2.852], [6.696, 4.524, 1.15], [4.802, 4.803, 7.832], [5.196, 7.427, 10.54], [0.858, 7.041, 7.213], [9.391, 8.703, 8.756], [9.828, 4.622, 7.892], [9.853, 9.308, 1.75], [3.727, 10.071, 3.578], [1.972, 4.065, 7.793], [6.947, 2.939, 9.035]], "O": [[8.1, 9.018, 2.748], [1.785, 1.402, 9.388], [9.97, 7.329, 1.81], [0.352, 3.482, 8.856], [8.538, 1.343, 0.795], [7.038, 0.836, 9.598], [3.386, 4.994, 6.553], [3.566, 5.281, 10.552], [3.564, 2.845, 0.895], [5.491, 4.924, 2.706], [1.575, 9.444, 0.335], [4.182, 3.599, 4.519], [6.224, 3.611, 7.318], [6.957, 6.265, 0.281], [5.603, 9.274, 10.132], [1.629, 8.264, 5.868], [5.089, 0.736, 0.771], [7.685, 7.482, 8.865], [0.964, 2.549, 4.765], [5.283, 6.544, 8.631], [10.597, 8.984, 3.877], [6.937, 6.621, 6.565], [8.325, 2.209, 6.85], [3.041, 7.76, 9.859], [0.639, 8.43, 8.697], [10.187, 4.728, 4.069], [3.586, 3.457, 8.837], [9.086, 0.29, 5.193], [1.747, 10.585, 4.782], [9.625, 6.427, 10.151], [9.055, 9.697, 10.485], [8.495, 4.653, 6.232], [1.972, 4.948, 4.281], [10.478, 0.339, 2.351], [8.747, 7.076, 4.76], [5.713, 3.682, 10.389], [0.572, 4.613, 6.466], [4.337, 10.025, 5.486], [1.717, 5.849, 8.599], [4.23, 7.094, 1.633], [5.711, 2.495, 2.508], [9.72, 1.279, 9.25], [6.608, 0.477, 6.364], [4.183, 6.322, 4.333], [0.278, 2.242, 0.554], [8.125, 4.921, 2.439], [9.556, 2.664, 2.752], [8.124, 4.652, 9.135], [3.516, 1.206, 3.035], [6.794, 9.146, 4.888], [8.694, 10.145, 7.609], [5.335, 9.673, 2.694], [2.686, 9.974, 8.479], [10.461, 4.753, 1.388], [2.86, 1.281, 6.911], [6.362, 7.272, 3.142], [9.625, 6.682, 7.245], [1.369, 6.515, 0.492], [6.813, 3.397, 4.718], [2.445, 8.61, 3.277], [5.821, 8.856, 7.329], [4.547, 0.895, 9.028]], "Si": [[1.874, 9.004, 9.564], [5.548, 0.11, 10.08], [1.348, 8.972, 4.412], [5.59, 3.576, 3.689], [9.937, 1.612, 1.584], [6.362, 7.434, 7.845], [4.079, 3.718, 10.355], [4.957, 6.489, 2.914], [8.031, 6.134, 9.81], [5.829, 9.831, 6.032], [9.566, 4.268, 2.664], [0.695, 4.142, 4.932], [0.35, 2.115, 9.673], [2.403, 6.244, 9.962], [3.413, 5.04, 4.971], [10.51, 6.251, 0.785], [8.591, 0.46, 10.137], [4.399, 1.745, 1.8], [8.261, 0.547, 6.563], [8.493, 6.321, 6.127], [6.575, 8.933, 3.249], [7.396, 3.435, 6.242], [3.023, 0.915, 8.47]]}}, "run_times": ["melt and quench on the learned potential PET-MAD-S 1.6 (with VASP's single points, to correct its pressure), 3 runs (98 atoms): 10,063 to 10,141 s each on 4 vCPUs (AMD EPYC).", "r²SCAN+rVV10 relaxation in VASP, 6 runs (98 to 101 atoms): 191 to 503 s each on 16 vCPUs (AMD EPYC, Intel Xeon).", "r²SCAN response to a field in VASP, 4 runs (98 atoms): 659 to 1,236 s each on 16 vCPUs (AMD EPYC, Intel Xeon).", "r²SCAN+rVV10 force constants in VASP, 4 runs (98 atoms): 422 to 551 s each on 16 vCPUs (AMD EPYC, Intel Xeon).", "r²SCAN+rVV10 elastic constants in VASP, 6 runs (98 to 101 atoms): 529 to 986 s each on 16 vCPUs (AMD EPYC, Intel Xeon).", "HSE06 levels in VASP, 4 runs (98 atoms): 94 to 182 s each on 16 vCPUs (AMD EPYC).", "r²SCAN optical spectrum in VASP, 4 runs (98 atoms): 309 to 784 s each on 16 vCPUs (AMD EPYC, Intel Xeon).", "melt and quench on the learned potential PET-MAD-S 1.6, 3 runs (98 to 101 atoms): 4,526 to 6,901 s each on 4 vCPUs (AMD EPYC)."]}